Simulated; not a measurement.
{"formula": "IrPt5Zn6", "space_group": "P2/m", "property": "relaxed structure and formation energy", "method": {"name": "r²SCAN", "program": "our DFT code", "known_error": "On alloys and other crystals with few anions or none in our tests, it missed measured formation enthalpies by 0.05 eV per atom and volumes by 1.5% on average. Its competing phases and elements may have used any of our builds. Put on one zero, their energies agreed within 0.13 meV per atom in nine of ten, but about one magnetic run in fifty ended in another state."}, "notes": ["A learned potential took the relaxation's first steps, and DFT finished it. No distortion of lower symmetry was looked for, except any that an order of spins or orbitals brings, so the crystal may be unstable against one.", "The values with spin–orbit coupling rest on a further run, with no atom moved. All the others leave it out. In our tests on six compounds, our DFT code and VASP differed by 0.01 eV per atom on average in the coupling's effect on the formation energy.", "The hull is built from a list of measured and predicted phases of these elements, in the same method. Most of those were relaxed by a learned potential and then loosely by DFT, which in a few left the potential's cell as it was.", "In our tests the cohesive energies of 22 transition metals missed by 0.4 eV per atom on average, and a compound carries its elements' errors in proportion.", "The states at the Fermi level are averaged over about 0.1 eV.", "A label such as Pt1 counts that element's sites, in the structure's order.", "The formation energy is relative to fcc Ir, fcc Pt and hcp Zn.", "Our list of phases has no other structure of this formula, so none was compared."], "values": {"formation_energy_eV_per_atom": -0.552, "energy_above_hull_meV_per_atom": 15, "cohesive_energy_eV_per_atom": 4.25, "band_gap_eV": 0.0, "states_at_fermi_level_per_eV_per_atom": 0.25, "unenhanced_sommerfeld_coefficient_mJ_per_K2_per_mol_of_atoms": 0.59, "density_g_per_cm3": 15.37, "volume_Å3_per_atom": 14.05, "magnetic_order": "none", "formation_energy_with_spin_orbit_eV_per_atom": -0.522, "band_gap_with_spin_orbit_eV": 0.0, "states_at_fermi_level_with_spin_orbit_per_eV_per_atom": 0.26, "dimensions_of_bonding": 3, "is_polar": false, "nearest_neighbours_Å": {"Ir–Zn": 2.62, "Pt–Zn": 2.64}, "neighbours": {"Ir": "8 Zn (4 at 2.62 and 4 at 2.64 Å) and 4 Pt at 2.87 Å [cuboctahedron]", "Pt1": "8 Zn (4 at 2.64 and 4 at 2.66 Å), 2 Ir at 2.87 Å and 2 Pt at 2.88 Å [cuboctahedron]", "Pt2": "8 Zn (4 at 2.64, 2 at 2.65 and 2 at 2.66 Å), 3 Pt at 2.87 Å and 1 Ir at 2.87 Å [cuboctahedron]", "Pt3": "8 Zn (2 at 2.65, 4 at 2.66 and 2 at 2.68 Å) and 4 Pt (1 at 2.85, 2 at 2.87 and 1 at 2.88 Å) [cuboctahedron]", "Zn1": "2 Ir at 2.64 Å, 6 Pt (2 at 2.65, 2 at 2.66 and 2 at 2.68 Å) and 4 Zn (1 at 2.84, 2 at 2.85 and 1 at 2.90 Å) [cuboctahedron]", "Zn2": "1 Ir at 2.62 Å, 7 Pt (3 at 2.64, 1 at 2.65 and 3 at 2.66 Å) and 4 Zn at 2.84 to 2.92 Å [cuboctahedron]"}, "lowest_mixture_of_other_formulas": [{"formula": "PtZn", "space_group": "P4/mmm", "share_of_atoms": 0.833, "formation_energy_eV_per_atom": -0.632, "structure_is_from": "the Materials Project"}, {"formula": "IrZn", "space_group": "C2/m", "share_of_atoms": 0.167, "formation_energy_eV_per_atom": -0.24, "structure_is_from": "OQMD"}], "energy_above_that_mixture_meV_per_atom": 15}, "structure": {"cell": {"a": 4.455, "b": 5.745, "c": 6.677, "beta": 99.46}, "sites": [["Ir", "1a", 0, 0, 0], ["Pt", "1b", 0, 0.5, 0], ["Pt", "2m", 0.3321, 0, 0.6659], ["Pt", "2n", 0.3301, 0.5, 0.6633], ["Zn", "2j", 0.5, 0.2473, 0], ["Zn", "4o", 0.1669, 0.2472, 0.3296]], "relaxed_in": "r²SCAN", "before_relaxation": {"source": "a calculated one from the Alexandria database", "space_group": "P2/m", "cell": {"a": 4.517, "b": 5.795, "c": 6.739, "beta": 99.03}, "sites": [["Ir", "1a", 0, 0, 0], ["Pt", "1b", 0, 0.5, 0], ["Pt", "2m", 0.3318, 0, 0.6657], ["Pt", "2n", 0.3298, 0.5, 0.6628], ["Zn", "2j", 0.5, 0.2471, 0], ["Zn", "4o", 0.1669, 0.247, 0.3293]]}}, "notes_on_the_results": {"notes": ["No lower state came from starting with parallel or opposed spins."]}, "run_times": {"relaxation_and_ground_state": ["The learned potential PET-MAD, first guess at the structure, which DFT may not use (12 atoms): 11 s on 4 vCPUs (Intel Xeon).", "Our DFT code, r²SCAN single point, 3 runs (12 atoms): from 13 s to 16 s (both of those: 192 k-points, light settings) on 4 vCPUs (AMD EPYC), summing to 44 s.", "Our DFT code, r²SCAN single point, 8 runs: from 9 s (12 atoms, 192 k-points, spin-polarised, light settings) to 26 s (24 atoms, 96 k-points, spin-polarised, light settings) on 16 vCPUs, summing to 2.1 min.", "Our DFT code, r²SCAN relaxation, 2 runs (12 atoms): 15 s (270 k-points, 6 steps) and 27 s (528 k-points, 4 steps) on 16 vCPUs (AMD EPYC).", "Our DFT code, r²SCAN single point with band energies (12 atoms, 270 k-points, bands at 400 k-points): 14 s on 16 vCPUs (AMD EPYC).", "Our DFT code, r²SCAN single point with density of states (12 atoms, 126 k-points, 1,008-point k-mesh for the density of states): 13 s on 16 vCPUs (AMD EPYC).", "Our DFT code, r²SCAN+SOC single point with density of states (12 atoms, 126 k-points, 1,008-point k-mesh for the density of states): 49 s on 16 vCPUs (AMD EPYC).", "Together these used 70 vCPU-minutes."]}}